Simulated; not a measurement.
{"formula": "BaUCuAs3", "space_group": "Cmcm", "property": "refractive index and optical absorption", "method": {"name": "r²SCAN+rVV10 by independent particles, moved to HSE06's gap, without excitons, local fields, phonons or spin–orbit coupling", "program": "dft"}, "notes": ["The remaining notes are on the crystal's structure and ground state.", "A partly filled 5f shell has several states in r²SCAN, and a calculation can end in one that is up to 0.1 eV per atom above the lowest, with another gap and another ranking of the magnetic orders. In our tests, r²SCAN's volumes for metals with moments on uranium ran from 4% too small to 7% too large.", "r²SCAN+rVV10 can choose the wrong magnetic order, or give one to a crystal that really has none."], "caution": "Some of these results are doubtful; see the notes after them.", "values": {"refractive_index_at_589_nm": null, "onset_of_direct_absorption_at_1_per_μm_eV": null}, "structure": {"cell": {"a": 4.163, "b": 13.798, "c": 10.399}, "sites": [["Ba", "4c", 0, 0.2559, 0.25], ["U", "4a", 0, 0, 0], ["Cu", "4c", 0, 0.5332, 0.25], ["As", "4c", 0, 0.9385, 0.25], ["As", "8f", 0, 0.3732, 0.5535]], "relaxed_in": "r²SCAN+rVV10", "starting_structure": "a calculated one from the Alexandria database"}, "ground_state": {"method": "r²SCAN+rVV10", "program": "dft", "energy_above_hull_meV_per_atom": 40, "magnetic_order": "antiferromagnetic"}, "notes_on_the_results": {"notes": ["The unshifted direct gap is under 0.15 eV. The dipoles grow as one over that gap, and a shift doesn't shrink them, so the absorption near the edge can be far too high. So none of the figures in these notes is given as a value.", "Optical spectrum by independent particles, in the DFT code with r²SCAN+rVV10, without excitons, local fields, phonons or spin–orbit coupling. Every transition is moved up by 0.10 eV, which makes the least direct gap 0.17 eV, as in HSE06. That is also its band gap.", "The transition across r²SCAN+rVV10's least direct gap is weak: its Kane energy 2|p|²/m is 0.16 eV, as a mean over polarisations (0.00 along a, 0.00 along b and 0.48 along c). The first one at that point whose mean Kane energy is 1 eV or more lies 2.15 eV higher.", "Averaged over polarisations, absorption reaches 1 per μm (10⁴ cm⁻¹) at 0.25 eV, which is 0.07 eV above the band gap of 0.17 eV, and 10 per μm at 0.67 eV. At 589 nm (2.10 eV) it is 38 per μm.", "Some polarisation reaches 1 per μm at 0.19 eV, and at 0.54 eV all of them do, a spread of 0.35 eV. By axis, it is first reached at 0.45 eV along a, 0.54 eV along b and 0.19 eV along c.", "Up to 7 eV, the mean ε₂, smoothed by 0.1 eV, has peaks of 16 at 1.2 eV and 10 at 4.1 eV.", "With the ions held, the mean permittivity is 23.78 in the static limit, for a long-wave index of 4.88 and a birefringence of 1.549. At 589 nm the mean refractive index is 3.34 (3.60 along a, 3.11 along b and 3.28 along c), with a birefringence of 0.495. That photon's energy lies above the direct gap, so the index there is the real part of a complex one, and can change fast with the wavelength. The mean index doesn't rise from 656 nm to 486, where it is 3.26 and 3.13, so it has no Abbe number.", "Sunlight (AM1.5G) offers 69.0 mA/cm² above the band gap of 0.17 eV, of which a film 500 nm thick on a mirror, with no reflection at its front, absorbs 68.4. With only the radiative loss of a perfect absorber with that gap, the film's efficiency would be 0.9%.", "The shift exceeds the gap that it corrects, so the strength of the absorption near the edge is uncertain. In a magnet one shift for all transitions is crude, and those within an ion's own shell, which colour many such crystals, are missing. With uranium, spin–orbit coupling could lower the edge by anything from almost nothing to about 1.2 eV, and no value from this spectrum is corrected for that. If p, d or f levels of uranium form a band edge, spin–orbit coupling mixes them, which can brighten a weak or forbidden transition, though not one that parity forbids, and can shrink the spread between polarisations. r²SCAN+rVV10 misplaces the f levels of uranium, so the transitions from or to them are unreliable.", "The order of its spins splits polarisations that the given structure makes alike, so the spread of the onsets is unsure, and the birefringence may owe something to that order.", "The remaining notes are on the crystal's structure and ground state.", "The ground state's moments on uranium are the spins alone, without the orbital moments that spin–orbit coupling brings. The real moments on uranium, and their order, may be quite different, and in many such metals they vanish.", "Only some starts reach its moments, and DFT often gives such a metal moments that the real one lacks, so this one's may not be real.", "In r²SCAN+rVV10, a gap as narrow as this crystal's is often half the real one, or less.", "Spin–orbit coupling takes the ground state's largest spin moment from 0.70 to 0.31 μB."], "on_the_method": {"known_error": "Our tests don't cover a spectrum that fails its checks."}}, "run_times": {"this_property": ["HSE06 single point with band energies, 3 runs (24 atoms, 12 k-points, spin-polarised): from 28 min (bands at 5 k-points) to 36 min (bands at 8 k-points) on 32 vCPUs (Intel Xeon), summing to 97 min.", "PBEsol+U single point, 4 runs (24 atoms, 6 k-points, spin-polarised): 1.9 to 20 min each on 4 vCPUs (Intel Xeon), summing to 26 min.", "PBEsol+U search for the lowest filling of the orbitals (24 atoms, 6 k-points, spin-polarised, light settings): 96 s on 4 vCPUs (Intel Xeon).", "PBEsol+U single point, with its SCF unconverged (24 atoms, 6 k-points, spin-polarised): 2.3 min on 4 vCPUs (Intel Xeon).", "HSE06 single point, with its SCF unconverged, 2 runs (24 atoms, 12 k-points, spin-polarised): 5.2 to 6.7 min each on 16 vCPUs (AMD EPYC).", "r²SCAN+rVV10 single point with independent-particle optics, 2 runs (24 atoms, 72 k-points, spin-polarised): 2.9 min (1 k-point for the optics, 98 empty bands) and 2.0 h (177 empty bands, k·p interpolation between the k-points) on 16 vCPUs (AMD EPYC).", "Together these used 89 vCPU-hours."]}}